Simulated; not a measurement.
{"formula": "Ca2RuSbO6", "space_group": "P2_1/c", "property": "altermagnetism and spin splitting", "method": {"name": "r²SCAN", "program": "dft", "known_error": "Its classing of a given order agreed with a second analysis for all 137 antiferromagnets in our tests, so it is as sure as the calculated order and structure."}, "notes": ["In the calculated order, spins are opposed in all of the Ru–Ru pairs at 5.41 Å and in none at 5.46 Å. The real crystal's pattern can be another.", "The values leave out spin–orbit coupling.", "The remaining notes are on the crystal's structure and ground state.", "The magnetic orders were compared without spin–orbit coupling, which is strong on Ru, and can change which is lowest.", "r²SCAN can choose the wrong magnetic order, or give one to a crystal that really has none."], "caution": "The crystal's structure or ground state is in some doubt; see the notes after the results.", "values": {"is_altermagnet": false, "largest_spin_moment_within_a_sphere_μB": 0.62, "best_other_order_less_best_altermagnet_meV_per_magnetic_atom": -1.0}, "structure": {"cell": {"a": 5.408, "b": 5.673, "c": 9.338, "beta": 124.3}, "sites": [["Ca", "4e", 0.232, 0.0574, 0.7503], ["Ru", "2a", 0, 0, 0], ["Sb", "2d", 0.5, 0, 0.5], ["O", "4e", 0.152, 0.1901, 0.4503], ["O", "4e", 0.2553, 0.706, 0.4474], ["O", "4e", 0.3544, 0.0382, 0.2516]], "relaxed_in": "r²SCAN", "starting_structure": "a calculated one from the Alexandria database"}, "ground_state": {"method": "r²SCAN", "program": "dft", "energy_above_hull_meV_per_atom": 62, "magnetic_order": "antiferromagnetic"}, "notes_on_the_results": {"notes": ["It isn't an altermagnet, since a translation takes one spin's atoms to the other's, which makes the two spins' bands the same at every k-point. Of the orders that were searched, the best altermagnet lies 1 meV per Ru higher. That compares the best order of each sort on the structure and k-points of the search's rougher runs, and so leaves out what each gains by relaxing.", "The remaining notes are on the crystal's structure and ground state.", "Without a U, the gap in r²SCAN of a compound with moments on an open d shell can be several times too narrow."]}}